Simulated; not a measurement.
{"formula": "TiFe2", "space_group": "P6_3/mmc", "property": "surface energy and work function", "of": {"face": "(0 0 0 1)", "termination": "half a plane of Fe, with Ti at 0.47 Å beneath it as cut"}, "method": {"name": "r²SCAN on a slab", "program": "dft", "known_error": "In our r²SCAN tests on four faces of Fe and Ni, work functions were 0.25 to 1.0 eV too low, and Fe's mean surface energy matched measurement; other magnets' are untested."}, "notes": ["The slab was started in the crystal's magnetic order, and no other was tried at the face.", "The surface stress is rough: in our test on one face of a metal, it went from 0.8 to 1.9 N/m with the mesh and the thickness.", "The moments are sizes, for each element's outermost atoms, however deep those lie. Each is within a sphere whose radius is about 0.4 of its atom's shortest bond, so a change in that bond at the face changes the value by that alone.", "The cut leaves half of one plane on each side, and a face that ends in a whole plane can have very different values.", "The cut breaks 44.3 Ti–Fe (2.80 to 2.84 Å), 14.8 Fe–Fe (2.42 Å) and 14.8 Ti–Ti (2.95 Å) bonds per nm², for the two new faces together.", "The slab is bare and stoichiometric. A learned potential (PET-OMat) chose its cut and starting positions, from which r²SCAN relaxed it. A reconstruction may have been missed, and no other thickness was tried.", "The remaining notes are on the crystal's structure and ground state.", "A real form can lie above another if it is made at high pressure or temperature. DFT can also misrank two forms, as r²SCAN puts rutile above anatase, and hcp Co above bcc.", "r²SCAN puts the magnetic metals Cr, Fe and Co too low in energy beside many of their compounds, so one that has been made can seem unstable, most of all where that element is among its competing phases.", "r²SCAN can give a metal moments that are too large, or that the real one lacks, and can choose the wrong order."], "structure": {"cell": {"a": 4.844, "c": 7.852}, "sites": [["Ti", "4f", "1/3", "2/3", 0.0604], ["Fe", "2a", 0, 0, 0], ["Fe", "6h", 0.8311, 0.6622, 0.25]], "relaxed_in": "r²SCAN", "starting_structure": "a measured one from the Crystallography Open Database", "slab": {"atoms": 48, "thickness_A": 15.7, "surface_cell": {"a": 4.84, "b": 8.39, "gamma": 90.0}}}, "values": {"surface_energy_J_per_m2": 2.8, "work_function_eV": 3.46, "tensile_surface_stress_averaged_over_directions_N_per_m": 1.7, "outer_atoms_move_out_from_slab_middle_A": {"Fe": -0.09}, "moment_within_spheres_of_topmost_atoms_μB": {"Fe": 2.93, "Ti": 1.42}, "their_moment_within_spheres_in_the_crystal_μB": {"Fe": 2.56, "Ti": 1.03}}, "ground_state": {"method": "r²SCAN", "program": "dft", "energy_above_hull_meV_per_atom": 7, "magnetic_order": "ferrimagnetic"}, "notes_on_the_results": {"notes": ["Another cut of this face gives 2.8 J/m², as the mean of its two sides.", "Another cut of this face gives 2.61 J/m², as the mean of its two sides.", "The remaining notes are on the crystal's structure and ground state.", "The crystal lies 7 meV per atom above another structure of this formula, one built by analogy in space group Fd-3m."]}, "run_times": {"this_property": ["The learned potential PET-OMat, first guess at the structure, which DFT may not use (12 atoms): 11 s on 4 vCPUs (Intel Xeon).", "The learned potential PET-OMat, screening and relaxations of candidate slabs, 3 runs (at most 96 atoms): from 52 s (1 face) to 2.0 min (12 faces) on 16 vCPUs (Intel Xeon), summing to 4.0 min.", "r²SCAN relaxation in a fixed cell (36 atoms, 40 k-points, spin-polarised, cell with vacuum, 5 steps): 5 s on one H100 GPU.", "r²SCAN relaxation in a fixed cell, 5 runs (spin-polarised, cell with vacuum): from 43 s (24 atoms, 64 k-points, 4 steps) to 10 min (72 atoms, 24 k-points, 7 steps) on 16 vCPUs, summing to 18 min.", "r²SCAN single point, 11 runs (spin-polarised): from 9 s (12 atoms, 1,296 k-points) to 6.8 min (72 atoms, 48 k-points, cell with vacuum) on 16 vCPUs, summing to 26 min.", "Together these used 13 vCPU-hours and 5 s of an H100.", "These runs were for 6 cuts of its faces together."]}}